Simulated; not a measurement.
{"formula": "YAg6Sn6", "space_group": "Immm", "property": "orbital make-up of the electronic states", "method": {"name": "r²SCAN, with Löwdin's projections of the states", "program": "our DFT code", "known_error": "In our tests on 61 crystals, our DFT code and VASP agreed within 0.05 eV on a centre and 1 point on a share nine times in ten, but another choice of orbitals often changes a share by 10 to 60% of itself, and typically moves a centre by 0.1 eV, or by 0.3 for an early metal's d and 0.7 for a metal's p."}, "notes": ["Our DFT code projects the states on free atoms' orbitals, made orthogonal by Löwdin's method, and our own script averages over energy, so counts and shares are approximate.", "A shell's centre is the mean energy of the middle 80% of its filled states, over all its element's atoms, and its marks are the means around their 10% and 90% points. Its count includes its share of the bonds, so a formally empty shell has one too.", "Energies are from the Fermi level, and states are counted down to −12 eV, or −17 for Y 4d, Sn 5s and Sn 5p. A shell may have gaps between its marks, so its centre is a mean and needn't be a level. Weight in a distant band can pull a mark far out, and the centre too.", "Densities of states are of both spins, and are converged to about 5%, except beside narrow peaks and in dips. Those at the Fermi level are averaged over about 0.1 eV, so beside a steep edge they take in its tail.", "The rest of the states lies in shells that aren't named, such as most elements' outer s, or in no orbital, as between the atoms. Most metals' empty p shells aren't projected on, so their neighbours' counts and shares take in part of that weight.", "The d shell of Y is wide enough to take in part of the neighbours' states, so its weight in the filled states and at the Fermi level can be too high.", "These states are calculated without spin–orbit coupling, which would split Sn 5p.", "The remaining notes are on the crystal's structure and ground state.", "r²SCAN puts grey tin, the reference for Sn, about 0.1 eV per atom too far below white tin, the metal (against the real difference in Mehl et al., arXiv:2010.07168). So a metal's formation energy can be about 0.1 eV too high for each Sn atom, as our fit to measured intermetallics also finds, with a wide scatter. That changes its energy above the hull only where elemental Sn is a competing phase."], "values": {"filled_shells": {"Y 4d": {"electrons_per_atom": 2.2, "centre_eV": -2.49, "lower_mark_eV": -7.3, "upper_mark_eV": -0.4}, "Ag 4d": {"electrons_per_atom": 9.8, "centre_eV": -5.46, "lower_mark_eV": -6.5, "upper_mark_eV": -4.3}, "Sn 5s": {"electrons_per_atom": 1.6, "centre_eV": -7.43, "lower_mark_eV": -9.9, "upper_mark_eV": -2.1}, "Sn 5p": {"electrons_per_atom": 2.8, "centre_eV": -3.3, "lower_mark_eV": -7.1, "upper_mark_eV": -0.7}}, "states_at_the_fermi_level_per_eV_per_atom": 0.3, "mean_states_per_eV_per_atom_in_ranges_from_the_fermi_level": {"−1.5 to 0 eV": 0.33, "−0.3 to 0 eV": 0.31, "0 to 0.3 eV": 0.33, "0 to 1.5 eV": 0.43}, "shares_at_the_fermi_level_percent": {"Sn 5p": 53, "Y 4d": 15, "Sn 5s": 12, "Ag 4d": 8, "the rest": 12}, "states_at_the_fermi_level_per_eV_per_atom_of_its_element": {"Y 4d": 0.58, "Ag 4d": 0.049, "Sn 5s": 0.074, "Sn 5p": 0.34}}, "structure": {"cell": {"a": 5.927, "b": 9.487, "c": 10.199}, "sites": [["Y", "2a", 0, 0, 0], ["Ag", "4h", 0, 0.2365, 0.5], ["Ag", "8k", 0.25, 0.25, 0.25], ["Sn", "4g", 0, 0.3456, 0], ["Sn", "4i", 0, 0, 0.3216], ["Sn", "4j", 0.5, 0, 0.154]], "relaxed_in": "r²SCAN", "starting_structure": "a calculated one from the Alexandria database"}, "ground_state": {"method": "r²SCAN", "program": "our DFT code", "energy_above_hull_meV_per_atom": 104, "magnetic_order": "none"}, "notes_on_the_results": {"notes": ["Within 1.5 eV of the Fermi level the density of states, per eV and atom and averaged over about 0.1 eV, is highest (0.51) at +1.15 eV. Within 1.5 eV of the Fermi level it is lowest (0.28) at −0.05 eV."]}, "run_times": {"this_property": ["Our DFT code, r²SCAN single point with density of states (13 atoms, 7×7×7 k-mesh, 13×13×13 k-mesh for the density of states): 88 s on 16 vCPUs (Intel Xeon)."]}}